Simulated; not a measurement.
{"step": "Mo(C6H6)(CO)3* → Mo(cyclo[CCHCHCHCHCH])(CO)3* + H*", "abbreviations": {"C6H6": "benzene, C6H6"}, "face": "Mo(110)", "about": "Part of a network of reactions for the thermal atomic layer deposition of Mo on itself. The slab was cut from the crystal at rev-vdW-DF2's lattice (a = 3.149 Å), and is 6.7 Å thick, with its lowest 50% of atoms held. In rev-vdW-DF2's tests of this slab with Cl, CO and an adatom, a finer k-mesh than the energies' moved an energy of adsorption by up to 0.03 eV (1.5%), a wider cell (where the site was the same) by 0.02 eV (0.8%), and more held layers by 0.02 eV (0.9%), where the percentages are of those energies' mean size. ", "method": "Plane-wave PAW DFT in our DFT code. rev-vdW-DF2 made the structures and vibrations, from starts that learned potentials proposed, and r²SCAN+rVV10, optB88-vdW and RPBE are single points on those structures. optB88-vdW is close kin to rev-vdW-DF2, so their agreement shows little, and RPBE has no dispersion, so it binds large fragments too weakly. A star marks what is adsorbed. Each fragment is alone in its cell on a clean face, where a film that grows is crowded and rough. Energies are electronic, with no zero-point energy unless they say so. The slab is Mo100, with its lowest 50 atoms held, in a cell of 1.75 nm² by 25 Å, with a dipole correction. Its k-mesh is 2×2 shifted for structures and 3×3 for energies, which are extrapolated from a Gaussian smearing of 0.2 eV. Each energy had a search for lower electronic states. rev-vdW-DF2's also tested for a magnet, and the other methods have spin only where it found one. Wavenumbers are with the slab held still, so by the reduced mass the stretch of a bond to one of its atoms is too low, by up to about half where that atom is much the lighter. Reactants and products are each at their lowest found, and apart, from runs that aren't among those timed here. For a metal complex that any cycle doses, a whole silane, H2, O2, O3 and N2O, that is only among the forms in which it lands from the gas. Free molecules and solids were relaxed in rev-vdW-DF2 too, in cells and meshes of their own, and each method has one cutoff for them and the slab. Atoms count as bonded within 1.22 times the sum of their covalent radii plus 0.1 Å, and hollows of different stacking aren't told apart.", "search": "The learned potential PET-MAD began 18 scans and 40 guesses with the bonds half made, and refined the lowest, which it also tried at 24 other places. Another learned potential climbed from 32 copies of the lowest tops. DFT tried 4 of the lowest paths, and a lower one may exist. Moves between sites and conformers are taken to be faster than the step. One calculator jumped between all these structures, which is the likely cause of any warning on its trajectory's energy.", "known_errors": ["Against 15 barriers of small molecules on Ru, Rh, Ir and NiAl, derived from measurements (three are those of functionals that match molecular beams, one of them RPBE), the mean absolute error was 0.41 eV (46% of the mean size) in rev-vdW-DF2, 0.50 (55%) in r²SCAN+rVV10, 0.35 (39%) in optB88-vdW and 0.16 (18%) in RPBE. On average rev-vdW-DF2 put the 7 from the gas 0.56 eV (77%) too low, the 5 splittings on the surface 0.29 eV (31%) too low and the 3 recombinations 0.28 eV (22%) too high. In rev-vdW-DF2, 29 differences between them of over 0.2 eV (0.87 on average) were 58% off, and 86% had the right sign. So rev-vdW-DF2 missed our pass mark (0.2 eV and 25%, with differences under 50% off and 85% right in sign). RPBE met it. Trends between faces are barely tested. No measured case had a halogen, a precursor or a large ligand, or was on Mo or a silicide.", "In all 26 whole reactions that were checked against tabulated enthalpies (of metal halides, carbonyls and RuO₄), all four methods put the way from the gaseous precursor to the film too far uphill, by a mean 1.6 to 1.9 eV a molecule (47% to 57% of the mean size). Their spread doesn't show this error, and how it's shared among the steps is unknown.", "A random 162 steps were searched again on PET-MAD alone, about three times as hard and from another seed. In rev-vdW-DF2 its top was over 0.1 eV lower (about 14% of a typical barrier) in 24, and that much higher in 11. Only 10 of the lower ones were converged saddles that lead to the products, and those were at most 0.5 eV lower.", "As a test of the program alone, VASP made r²SCAN+rVV10 single points on the same structures for 1099 steps of smaller fragments without spin. Its barriers differed from our DFT code's by a mean 0.004 eV (0.6% of their mean size), and by at most 0.03."], "outcome": "The top is a saddle that was converged on DFT's forces, with a negative curvature along its mode. DFT relaxations from its two sides gave the structures before and after it. Those could stop at 0.05 eV/Å, so either may be a shelf and no true minimum.", "top_above_the_reactants_eV": {"rev-vdW-DF2": 1.15, "r²SCAN+rVV10": 1.29, "optB88-vdW": 1.22, "RPBE": 1.18, "range": "0.14 eV, 12% of their mean size (0.14 eV without RPBE)"}, "top_above_the_free_molecule_eV": {"rev-vdW-DF2": -4.17, "r²SCAN+rVV10": -4.56, "optB88-vdW": -3.84, "RPBE": -1.49, "range": "3.07 eV, 87% of their mean size (0.72 eV without RPBE)", "signs": "agree"}, "reaction_energy_eV": {"rev-vdW-DF2": -0.2, "r²SCAN+rVV10": -0.26, "optB88-vdW": -0.12, "RPBE": -0.02, "range": "0.24 eV, 160% of their mean size (0.14 eV without RPBE)", "signs": "too near zero to tell"}, "rates": {"about": "By transition-state theory, at kT/h over the highest in free energy of the top and the two sides, with no tunnelling, diffusion or count of equivalent paths. Where two fragments meet, a constant is per site, and is to be multiplied by both coverages. The adsorbate's atoms vibrate harmonically on a rigid slab, with imaginary modes and those under 50 cm⁻¹ raised to that, which understates the entropy of what is loosely bound.", "°C": [200, 300, 400], "forward": {"rev-vdW-DF2_zero_point_change_to_the_top_eV": -0.28, "rev-vdW-DF2_prefactor_over_the_top_at_300_°C_per_s": "1.2e+14", "log10_rate_constant_per_s": {"rev-vdW-DF2": [4.6, 6.4, 7.7], "r²SCAN+rVV10": [3.1, 5.2, 6.6], "optB88-vdW": [3.9, 5.8, 7.2], "RPBE": [4.4, 6.2, 7.5], "range": [1.5, 1.2, 1.1], "range_without_RPBE": [1.5, 1.2, 1.1]}}, "backward": {"rev-vdW-DF2_zero_point_change_to_the_top_eV": -0.03, "rev-vdW-DF2_prefactor_over_the_top_at_300_°C_per_s": "2.5e+13", "log10_rate_constant_per_s": {"rev-vdW-DF2": [-0.8, 1.7, 3.5], "r²SCAN+rVV10": [-2.9, 0.0, 2.0], "optB88-vdW": [-0.6, 1.9, 3.6], "RPBE": [0.9, 3.1, 4.7], "range": [3.8, 3.1, 2.7], "range_without_RPBE": [2.3, 1.9, 1.6]}}, "from_the_gas": {"about": "Of an ideal gas that is trapped at every collision, and then either leaves or takes this step, on 15 sites a nm².", "collisions_per_site_and_s_at_10_Pa": [5000.0, 4600.0, 4200.0], "log10_chance_per_collision": {"rev-vdW-DF2": [0.0, 0.0, 0.0], "r²SCAN+rVV10": [0.0, 0.0, 0.0], "optB88-vdW": [0.0, 0.0, 0.0], "RPBE": [0.0, 0.0, 0.0], "range": [0.0, 0.0, 0.0], "range_without_RPBE": [0.0, 0.0, 0.0]}}}, "in_rev-vdW-DF2": {"apart": {"Mo(C6H6)(CO)3*": "Mo to 3 Mo; C to 3 Mo (×3); O to 2 Mo (×2); O to 1 Mo", "Mo(cyclo[CCHCHCHCHCH])(CO)3*": "Mo to 4 Mo; C to 1 Mo (×2); C to 2 Mo (×4); C to 3 Mo (×2); O to 2 Mo", "H*": "H to 3 Mo"}, "along_the_path": {"before": {"eV_against_the_top_on_the_structures_mesh": -0.66, "parting_C10–H11_Å": 1.13, "bonded": "Mo to 4 Mo; C to 2 Mo (×2); C to 3 Mo (×2); O to 1 Mo (×2)"}, "top": {"eV_against_the_top_on_the_structures_mesh": 0.0, "parting_C10–H11_Å": 1.61, "bonded": "Mo to 4 Mo; C to 2 Mo (×2); H to 1 Mo (×2); C to 3 Mo (×2); O to 1 Mo (×2)"}, "after": {"eV_against_the_top_on_the_structures_mesh": -0.83, "parting_C10–H11_Å": 2.97, "bonded": "Mo to 4 Mo; C to 2 Mo (×2); H to 1 Mo; H to 3 Mo; C to 3 Mo (×2); O to 1 Mo (×2)"}}, "at_the_top": {"bonds_to_the_slab_Å": {"Mo1–Mo(s)": [2.75, 2.75, 2.96, 3.14], "C8–Mo(s)": [2.24, 2.46], "H9–Mo(s)": [2.12], "C10–Mo(s)": [2.21, 2.24], "H11–Mo(s)": [1.83], "C16–Mo(s)": [2.2, 2.27, 2.33], "O17–Mo(s)": [2.09], "C18–Mo(s)": [2.2, 2.29, 2.35], "O19–Mo(s)": [2.1]}, "own_bonds_Å": {"Mo1–C2": 2.37, "Mo1–C4": 2.32, "C2–C4": 1.44, "C4–C6": 1.41, "C6–C8": 1.47, "C8–C10": 1.47, "C2–C12": 1.42, "C10–C12": 1.45, "Mo1–C14": 2.02, "C14–O15": 1.15, "Mo1–C16": 2.1, "C16–O17": 1.3, "Mo1–C18": 2.09, "C18–O19": 1.3}, "bader_charge_e": -2.55, "bader_charges_e": {"Mo1": 1.04, "C2": -0.14, "C4": -0.14, "C6": -0.11, "C8": -0.28, "C10": -0.36, "C12": -0.09, "C14": 0.89, "O15": -1.1, "C16": -0.09, "O17": -1.06, "C18": -0.06, "O19": -1.07}, "work_function_eV": {"clean": 4.84, "with_it": 4.59}, "d_band_centre_of_the_bonded_atoms_when_clean_eV": -0.2, "largest_move_of_a_slab_atom_Å": 0.17, "wavenumbers_cm-1": "1098i 57 64 80 108 117 130 134 154 172 184 196 228 229 289 336 345 369 383 393 422 427 433 456 483 514 542 557 577 594 654 740 767 840 852 871 906 947 969 1042 1082 1125 1167 1184 1202 1268 1325 1350 1408 1437 1556 1981 2520 2951 3029 3098 3107", "structure_Å": "Mo1 0.00 0.00 2.18; C2 1.85 -0.22 3.63; H3 1.84 0.57 4.39; C4 1.01 -1.38 3.75; H5 0.34 -1.51 4.60; C6 1.14 -2.39 2.78; H7 0.46 -3.25 2.84; C8 2.36 -2.54 1.98; H9 2.88 -3.55 2.10; C10 3.25 -1.37 1.86; H11 4.66 -2.13 1.78; C12 2.83 -0.20 2.60; H13 3.43 0.71 2.51; C14 -1.02 0.74 3.75; O15 -1.65 1.19 4.61; C16 -0.15 2.01 1.60; O17 -0.10 3.19 2.16; C18 -1.94 -0.56 1.64; O19 -3.05 -0.97 2.18; Mo(s) -0.80 -1.46 -0.02; Mo(s) -1.74 1.22 0.11; Mo(s) 1.91 -1.41 0.11; Mo(s) 1.09 1.21 -0.03; Mo(s) 2.81 -3.95 0.02; Mo(s) 4.63 -1.41 0.10; Mo(s) 0.07 3.75 0.16; Mo(s) -3.52 -1.34 0.17"}}, "notes": ["Whatever has over nine atoms other than H is in a wider cell than the rest. Each energy is taken against its own cell's clean slab."], "doubts": ["Some of these results are doubtful; see the notes after them."], "notes_on_the_results": {"doubts": ["Mo(cyclo[CCHCHCHCHCH])(CO)3* has a ring that lies on the slab, and holds its Mo by only one carbon, so it's well on the way to splitting.", "On PET-MAD the molecule broke as it landed in 14 of 112 tries, so it probably also has a faster way to split than this one."]}, "run_times": ["a search for a fragment's poses with the learned potential PET-MAD (119 atoms): 2,247 s on 16 vCPUs (AMD EPYC).", "a search for a step's saddles with the learned potential PET-MAD (119 atoms): 2,482 s on 16 vCPUs (AMD EPYC).", "rev-vdW-DF2 search for a saddle and its ends in our DFT code, with the learned potential PET-MAD choosing the steps, 2 runs (119 atoms): 2,320 to 3,705 s each on 16 vCPUs (AMD EPYC).", "rev-vdW-DF2 relaxation of a slab in our DFT code (100 atoms): 112 s on 16 vCPUs (AMD EPYC).", "rev-vdW-DF2 single point on a slab in our DFT code, with a search for lower electronic states, 2 runs (100 atoms): 64 to 610 s each on 16 vCPUs (AMD EPYC).", "r²SCAN+rVV10 single point on a slab in our DFT code, with a search for lower electronic states, 2 runs (100 to 119 atoms): 253 to 549 s each on 16 vCPUs (AMD EPYC).", "optB88-vdW single point on a slab in our DFT code, with a search for lower electronic states, 2 runs (100 to 119 atoms): 78 to 201 s each on 16 vCPUs (AMD EPYC).", "RPBE single point on a slab in our DFT code, with a search for lower electronic states, 2 runs (100 to 119 atoms): 63 to 136 s each on 16 vCPUs (AMD EPYC).", "searches for saddles and their ends with a learned potential, and not DFT (119 atoms): 20 s on one shared H100.", "a run of our DFT code that needed more memory (119 atoms): 1,093 s on 16 vCPUs (AMD EPYC).", "rev-vdW-DF2 single point on a slab in our DFT code, with a search for lower electronic states (119 atoms): 338 s on 32 vCPUs (Intel Xeon).", "rev-vdW-DF2 force constants of an adsorbate by finite differences in our DFT code, 4 runs (119 atoms): 1,535 to 2,210 s each on 16 vCPUs (AMD EPYC)."]}